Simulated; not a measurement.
{"formula": "Sc2ZrAg", "space_group": "P4/mmm", "property": "relaxed structure and formation energy", "method": {"name": "r²SCAN", "program": "dft", "known_error": "On alloys and other crystals with few anions or none in our tests, it missed measured formation enthalpies by 0.05 eV per atom and volumes by 1.5% on average. Its competing phases and elements may have used any of our builds. Put on one zero, their energies agreed within 0.13 meV per atom in nine of ten, but about one magnetic run in fifty ended in another state."}, "notes": ["A learned potential took the relaxation's first steps, and DFT finished it. No distortion of lower symmetry was looked for, except any that an order of spins or orbitals brings, so the crystal may be unstable against one.", "The hull is built from a list of measured and predicted phases of these elements, in the same method. Most of those were relaxed by a learned potential and then loosely by DFT, which in a few left the potential's cell as it was.", "In our tests the cohesive energies of 22 transition metals missed by 0.4 eV per atom on average, and a compound carries its elements' errors in proportion.", "The states at the Fermi level are averaged over about 0.1 eV.", "The formation energy is relative to hcp Sc (ferromagnetic in r²SCAN, unlike the real metal; the moments lower that metal by about 40 meV per Sc atom), ω-Zr (lower in r²SCAN than its usual form) and fcc Ag.", "Our list of phases has no other structure of this formula, so none was compared."], "values": {"formation_energy_eV_per_atom": -0.121, "energy_above_hull_meV_per_atom": 29, "cohesive_energy_eV_per_atom": 4.27, "band_gap_eV": 0.0, "states_at_fermi_level_per_eV_per_atom": 1.0, "unenhanced_sommerfeld_coefficient_mJ_per_K2_per_mol_of_atoms": 2.37, "density_g_per_cm3": 5.49, "volume_Å3_per_atom": 21.86, "magnetic_order": "none", "dimensions_of_bonding": 3, "is_polar": false, "nearest_neighbours_Å": {"Sc–Ag": 2.99, "Sc–Zr": 3.21}, "neighbours": {"Sc": "4 Ag at 2.99 Å, 4 Zr at 3.21 Å and 4 Sc at 3.24 Å [cuboctahedron]", "Zr": "8 Sc at 3.21 Å and 4 Zr at 3.24 Å [cuboctahedron]", "Ag": "8 Sc at 2.99 Å and 4 Ag at 3.24 Å [cuboctahedron]"}, "lowest_mixture_of_other_formulas": [{"formula": "Sc2Ag", "space_group": "Fd-3m", "share_of_atoms": 0.656, "formation_energy_eV_per_atom": -0.195, "structure_is_from": "Alexandria"}, {"formula": "ScZr8", "space_group": "P6/mmm", "share_of_atoms": 0.281, "formation_energy_eV_per_atom": -0.02, "structure_is_by_analogy": true}, {"formula": "ScAg", "space_group": "Pm-3m", "share_of_atoms": 0.062, "formation_energy_eV_per_atom": -0.266, "structure_is_from": "the Materials Project"}], "energy_above_that_mixture_meV_per_atom": 29}, "structure": {"cell": {"a": 3.243, "c": 8.317}, "sites": [["Sc", "2g", 0, 0, 0.2697], ["Zr", "1c", 0.5, 0.5, 0], ["Ag", "1d", 0.5, 0.5, 0.5]], "relaxed_in": "r²SCAN", "before_relaxation": {"source": "a calculated one from the Alexandria database", "space_group": "P4/mmm", "cell": {"a": 3.252, "c": 8.275}, "sites": [["Sc", "2g", 0, 0, 0.2665], ["Zr", "1c", 0.5, 0.5, 0], ["Ag", "1d", 0.5, 0.5, 0.5]]}}, "notes_on_the_results": {"notes": ["The relaxed crystal is itself among the listed phases, one from Alexandria.", "No lower state came from starting with parallel or opposed spins."]}, "run_times": {"relaxation_and_ground_state": ["The learned potential PET-MAD, first guess at the structure, which DFT may not use (4 atoms): 9 s on 4 vCPUs (AMD EPYC).", "r²SCAN single point, 17 runs: from 5 s (4 atoms, 384 k-points, light settings) to 29 s (8 atoms, 243 k-points, spin-polarised, light settings) on 4 vCPUs (AMD EPYC), summing to 3.7 min.", "r²SCAN relaxation (4 atoms, 432 k-points, 6 steps): 13 s on 4 vCPUs (AMD EPYC).", "r²SCAN relaxation (4 atoms, 2,400 k-points, 5 steps): 9 s on 16 vCPUs (AMD EPYC).", "r²SCAN single point with band energies (4 atoms, 486 k-points, bands at 243 k-points): 11 s on 4 vCPUs (AMD EPYC).", "Together these used 19 vCPU-minutes."]}}